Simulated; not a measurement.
{"title": "Ga(CH₃)₂* → GaCH₃* + CH₃(g), at a surface P atom on InP(110)", "sort": "desorption of a radical", "process": "epitaxy on InP from the vapour, or its doping, pretreatment or contamination", "equation": "Ga(CH₃)₂* → GaCH₃* + CH₃(g)", "surface": "InP(110): unreconstructed, and the face of cleavage rather than the usual one of growth. It is clean but for the reacting site. The site is two bonded surface atoms (In and P), of which the first bears CH₃ and the second Ga(CH₃)₂. The step takes place at the second of those two atoms. In the equation, * marks a group on the surface.", "series": [{"series": "desorption of a radical, as the crystal changes (reaction: Ga(CH₃)₂* → GaCH₃* + CH₃(g); face: (110); cover of the other sites: none; group's atom: the anion; other atom's group: CH₃)", "what_changes": "the crystal", "here": "InP, at a surface P atom"}, {"series": "desorption of a radical, as the reaction changes (crystal: InP; face: (110); cover of the other sites: none; other atom's group: CH₃; at a surface P atom)", "what_changes": "the reaction", "here": "Ga(CH₃)₂* → GaCH₃* + CH₃(g)"}], "method": {"slab": "The slab has 5 atomic layers, and was built at the bulk's r²SCAN+rVV10 lattice constants. Its lowest layer is held, as is the underside's ending of H. The top's reconstruction and cover were chosen, and weren't tested against others. For this record DFT relaxed all but the 24 held atoms of the slab's 85 (GaIn₃₀P₃₀C₃H₂₁), in a periodic cell of 12.49 by 11.77 Å at 90° (1.47 nm²) that is 27.5 Å high.", "dft": "Plane-wave PAW DFT in our DFT code, with a cutoff of 510 eV (around which the plane waves fade out), a 2×2 mesh of k-points shifted from Γ by 0.5 and 0.5 of a step, Gaussian smearing of 0.02 eV and a dipole correction. Each gas is one molecule in a box, at the same cutoff. Structures were converged on r²SCAN+rVV10's own forces, to 0.03 eV/Å unless a doubt says otherwise, by our optimiser, in which a learned potential only chooses the next point. Each energy is then a single point with a search for lower electronic states, magnetic ones included. The values in HSE06-D3(BJ), rev-vdW-DF2, RPBE and ωB97M-V are such single points on r²SCAN+rVV10's structures, and not those methods' own minima or saddles. RPBE has no dispersion term, so can put a state that dispersion binds, as it does a large adsorbed molecule, far too high.", "search": "Where a state's sites or forms were searched, that was done with the potential PET-MAD (PET-MAD-S 1.6, learned from r²SCAN without spin), with D3(BJ) added. DFT relaxed the lowest few, and its lowest is given, passing over any that were seen to have split or swapped atoms. A lower form may exist."}, "known_errors": ["Too few measurements were found to check this sort of step. Against the measured barrier to methyl's desorption from GaAs(001), whose face and coverage needn't be ours, r²SCAN+rVV10 was 0.37 eV too low (19% of its size). On the same structures the error was 0.26 eV (13%) in HSE06-D3(BJ), 0.36 eV (18%) in rev-vdW-DF2, 0.74 eV (38%) in RPBE.", "On our structures, mostly of non-metals, VASP's single points repeated 133 of r²SCAN+rVV10's barriers to 0.008 eV on average (1% of their mean size), and 159 reaction energies to 0.012 eV (1%). A finer k-mesh moved such values by under 0.01 eV on average (under 1%), and by 0.17 eV at most.", "Energies are electronic ones, extrapolated to no smearing, with no zero-point, thermal or entropy terms and no spin–orbit coupling. They hold for this slab and coverage, and the slab's size wasn't varied for this case."], "doubts": ["Some of these results are doubtful; see the notes after them."], "values": [{"quantity": "desorption energy", "definition": "The energy that it takes to break the Ga–C bond and carry the radical to the gas, with the surface relaxed before and after. No path between the two was calculated.", "eV": {"r²SCAN+rVV10": 2.8, "HSE06-D3(BJ)": 3.05, "rev-vdW-DF2": 2.74, "RPBE": 2.1}, "agreement": "The slab's 3 methods with dispersion agree on the sign, and span 0.31 eV, or 11% of r²SCAN+rVV10's value. RPBE, without dispersion, has the same sign as r²SCAN+rVV10."}], "states": {"about": "All of these are r²SCAN+rVV10's, unless a key names another method. An atom's number is its place in the cell, and a bonded neighbour is any atom within about 1.3 times the sum of the covalent radii, which at a saddle can be a mere contact. Atoms' moments are Hirshfeld's. A slab's gap and edges are those of the whole thin slab at its k-points, surface states and underside included, so they aren't the material's own. Those points omit Γ, so they can overstate even the slab's gap, and serve only to compare states. Where a molecule has no bound empty level, its LUMO is a state of its box. The dipole is the whole cell's, and is positive where its positive end is on top.", "each": [{"state": "the surface before", "formula": "GaIn₃₀P₃₀C₃H₂₁", "forms_relaxed_by_dft": 2, "bonded_neighbours_Å": {"Ga77": "C82 1.96, C78 1.96, P4 2.31", "C78": "H81 1.09, H80 1.09, H79 1.10, Ga77 1.96"}, "bader_charges_e": {"Ga77": 1.17, "C78": -0.44}, "gap_eV": {"r²SCAN+rVV10": 2.02, "HSE06-D3(BJ)": 2.45}, "band_edges_from_the_vacuum_eV": {"r²SCAN+rVV10": {"highest_filled": -5.25, "lowest_empty": -3.23}, "HSE06-D3(BJ)": {"highest_filled": -5.48, "lowest_empty": -3.04}}, "dipole_e_Å": 0.27, "positions_Å": "P4 2.12 4.33 15.71; Ga77 2.00 2.50 17.11; C78 3.70 1.76 17.74; H79 4.01 2.31 18.64; H80 3.60 0.71 18.01; H81 4.51 1.91 17.02; C82 0.29 1.73 17.68"}, {"state": "the surface after", "formula": "GaIn₃₀P₃₀C₂H₁₈", "forms_relaxed_by_dft": 2, "bonded_neighbours_Å": {"Ga77": "C78 1.97, P4 2.46, P6 2.61, In1 3.17"}, "bader_charges_e": {"Ga77": 0.82}, "moments_muB": {"cell": 1.0, "Ga77": 0.28, "In1": 0.21}, "gap_eV": {"r²SCAN+rVV10": 0.77, "HSE06-D3(BJ)": 1.08}, "band_edges_from_the_vacuum_eV": {"r²SCAN+rVV10": {"highest_filled": -5.05, "lowest_empty": -4.28}, "HSE06-D3(BJ)": {"highest_filled": -5.2, "lowest_empty": -4.12}}, "dipole_e_Å": 0.16, "positions_Å": "In1 0.00 -0.12 15.54; P4 1.89 4.07 15.85; P6 -1.91 4.11 15.81; Ga77 0.07 2.76 16.86; C78 -0.09 2.65 18.82"}, {"state": "CH₃ in the gas", "formula": "CH₃", "bonded_neighbours_Å": {"C1": "H4 1.08, H3 1.08, H2 1.08"}, "bader_charges_e": {"C1": -0.1}, "moments_muB": {"molecule": 1.0, "C1": 0.82}, "homo_lumo_gap_eV": {"r²SCAN+rVV10": 3.84, "HSE06-D3(BJ)": 4.4}}]}, "notes_on_the_results": {"doubts": ["As DFT relaxed the state “the surface after”, In1–Ga77 and P6–Ga77 formed."]}, "run_times": ["relaxations with the learned potential PET-MAD and D3(BJ), 2 runs (81 to 85 atoms): 83 to 91 s each on 8 vCPUs (Intel Xeon).", "r²SCAN+rVV10 relaxation in our DFT code, with the learned potential PET-MAD choosing the steps, 4 runs (81 to 85 atoms): 123 to 1,125 s each on 16 vCPUs (Intel Xeon 6975P-C).", "r²SCAN+rVV10 single point in our DFT code, with a search for lower electronic states, 4 runs (81 to 85 atoms): 163 to 345 s each on 16 vCPUs (AMD EPYC, Intel Xeon).", "rev-vdW-DF2 single point in our DFT code, with a search for lower electronic states, 2 runs (81 to 85 atoms): 77 to 163 s each on 16 vCPUs (AMD EPYC).", "RPBE single point in our DFT code, with a search for lower electronic states, 2 runs (81 to 85 atoms): 56 to 214 s each on 16 vCPUs (AMD EPYC, Intel Xeon).", "HSE06-D3(BJ) single point in our DFT code, with a search for lower electronic states (85 atoms): 897 s on 16 vCPUs (Intel Xeon).", "ωB97M-V single point in our DFT code, with a search for lower electronic states (85 atoms): 4,915 s on 16 vCPUs (Intel Xeon).", "HSE06-D3(BJ) single point in our DFT code, with a search for lower electronic states (81 atoms): 628 s on 32 vCPUs (AMD EPYC 9755).", "r²SCAN+rVV10 relaxation of a molecule in our DFT code, with the learned potential PET-MAD choosing the steps (4 atoms): 38 s on 8 vCPUs (AMD EPYC).", "r²SCAN+rVV10 single point of a molecule in our DFT code, with a search for lower electronic states (4 atoms): 19 s on 8 vCPUs (AMD EPYC).", "rev-vdW-DF2 single point of a molecule in our DFT code, with a search for lower electronic states (4 atoms): 12 s on 8 vCPUs (AMD EPYC).", "RPBE single point of a molecule in our DFT code, with a search for lower electronic states (4 atoms): 8 s on 8 vCPUs (AMD EPYC).", "HSE06-D3(BJ) single point of a molecule in our DFT code, with a search for lower electronic states (4 atoms): 12 s on 8 vCPUs (AMD EPYC).", "ωB97M-V single point of a molecule in our DFT code, with a search for lower electronic states (4 atoms): 27 s on 8 vCPUs (AMD EPYC)."]}